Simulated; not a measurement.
{"formula": "MgSiO3", "space_group": "Pbcn", "property": "band gap under pressure", "method": {"name": "r²SCAN, from cells of slightly less and more volume with the shape and atoms relaxed, at 0 K", "program": "dft", "known_error": "In our tests of r²SCAN on nine mostly stiff crystals without moments, the gap's dE/d ln V was on average 1.0 eV from the measured one and its dE/dP 7 meV per GPa, though a soft crystal's error per GPa can be many times that."}, "notes": ["The remaining notes are on the crystal's structure and ground state.", "A real form can lie above another if it is made at high pressure or temperature. DFT can also misrank two forms, as r²SCAN puts rutile above anatase, and hcp Co above bcc.", "The gap in r²SCAN is typically 20 to 30% too narrow, by our tests."], "structure": {"cell": {"a": 9.263, "b": 8.725, "c": 5.318}, "sites": [["Mg", "4c", 0, 0.0962, 0.25], ["Mg", "4c", 0, 0.7371, 0.25], ["Si", "8d", 0.2078, 0.4088, 0.0663], ["O", "8d", 0.1181, 0.0939, 0.5783], ["O", "8d", 0.123, 0.2502, 0.0696], ["O", "8d", 0.1505, 0.4753, 0.79]], "relaxed_in": "r²SCAN", "starting_structure": "a calculated one from the Materials Project"}, "values": {"gap_slope_with_pressure_meV_per_GPa": 44.0, "gap_slope_with_log_volume_eV": -5.07, "least_direct_gap_slope_with_log_volume_eV": -5.07, "hydrostatic_bulk_modulus_GPa": 115}, "measured": ["Measured: bulk modulus 112 GPa (protoenstatite).", "Measured: bulk modulus 112 GPa (protoenstatite, 298 K, adiabatic)."], "ground_state": {"method": "r²SCAN", "program": "dft", "energy_above_hull_meV_per_atom": 6, "band_gap_eV": 5.55, "magnetic_order": "none"}, "notes_on_the_results": {"notes": ["With 2% less and more volume (steps of 0.02 in ln V), and the shape and atoms relaxed, the pressure changes by +2.45 and −2.16 GPa, which is a bulk modulus of 115 GPa. Each 1% of volume changes a by 0.25%, b by 0.47% and c by 0.28%.", "The r²SCAN gap changes by +105 meV when squeezed and by −97 meV when stretched, so dE/d ln V is −5.07 eV and dE/dP is 44.0 meV per GPa.", "The gap stays direct, so the least direct gap has nearly the same slope.", "The remaining notes are on the crystal's structure and ground state.", "The crystal's relaxation began in space group Pna2_1 with 40 atoms in the primitive cell, and ended within 0.03 Å of the higher symmetry of space group Pbcn.", "The crystal lies 6 meV per atom above another structure of this formula, a measured one (COD 1548551) in space group P2_1/c."]}, "run_times": {"this_property": ["r²SCAN relaxation in a fixed cell, 6 runs (40 atoms, 90 k-points): from 38 s (1 step) to 1.8 min (5 steps) on 16 vCPUs (Intel Xeon), summing to 8.2 min.", "r²SCAN single point with band energies, 3 runs (40 atoms, 24 k-points, bands at 46 k-points): 10 to 30 s each on 16 vCPUs, summing to 61 s.", "Together these used 2.5 vCPU-hours."]}}